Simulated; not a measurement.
{"formula": "CuPt2Se4", "space_group": "P2/m", "property": "relaxed structure and formation energy", "method": {"name": "r²SCAN", "program": "our DFT code", "known_error": "On compounds other than oxides and halides in our tests, it missed measured formation enthalpies by 0.06 eV per atom and volumes by 1.6% on average. Its competing phases and elements may have used any of our builds. Put on one zero, their energies agreed within 0.13 meV per atom in nine of ten, but about one magnetic run in fifty ended in another state."}, "notes": ["The values with spin–orbit coupling rest on a further run, with no atom moved. All the others leave it out. In our tests on six compounds, our DFT code and VASP differed by 0.01 eV per atom on average in the coupling's effect on the formation energy.", "The hull is built from a list of measured and predicted phases of these elements, in the same method. Most of those were relaxed by a learned potential and then loosely by DFT, which in a few left the potential's cell as it was.", "In our tests the cohesive energies of 22 transition metals missed by 0.4 eV per atom on average, and a compound carries its elements' errors in proportion.", "A label such as Pt1 counts that element's sites, in the structure's order.", "The formation energy is relative to fcc Cu, fcc Pt and trigonal Se.", "Our list of phases has no other structure of this formula, so none was compared.", "r²SCAN puts Cu's and Ag's filled d levels too high, so such a compound's gap is typically 0.6 to 1.1 eV too narrow, and can close."], "caution": "Some of these results are doubtful; see the notes after them.", "values": {"formation_energy_eV_per_atom": -0.383, "energy_above_hull_meV_per_atom": 15, "cohesive_energy_eV_per_atom": 4.01, "band_gap_eV": 0.0, "states_at_fermi_level_per_eV_per_atom": 0.02, "unenhanced_sommerfeld_coefficient_mJ_per_K2_per_mol_of_atoms": 0.06, "density_g_per_cm3": 8.81, "volume_Å3_per_atom": 20.71, "magnetic_order": "none", "formation_energy_with_spin_orbit_eV_per_atom": -0.373, "band_gap_with_spin_orbit_eV": 0.0, "states_at_fermi_level_with_spin_orbit_per_eV_per_atom": 0.02, "dimensions_of_bonding": 3, "is_polar": false, "nearest_neighbours_Å": {"Cu–Se": 2.41, "Pt–Se": 2.45}, "neighbours": {"Cu": "4 Se (2 at 2.41, 1 at 2.44 and 1 at 2.45 Å) [CuSe₄ tetrahedron, angles 94 to 115°]", "Pt1 and Pt3": "6 Se at 2.50 to 2.58 Å [PtSe₆ octahedron, angles 84 to 96°]", "Pt2": "6 Se (4 at 2.45 and 2 at 3.00 Å) [PtSe₄ square]", "Se1": "2 Cu at 2.44 and 2.45 Å and 2 Pt at 2.54 Å", "Se2": "4 Pt (2 at 2.51, 1 at 2.58 and 1 at 3.00 Å)", "Se3": "1 Cu at 2.41 Å and 3 Pt (1 at 2.45, 1 at 2.50 and 1 at 2.51 Å)"}, "shortest_distances_of_other_pairs_Å": {"Cu–Cu": 3.33, "Pt–Pt": 3.57}, "lowest_mixture_of_other_formulas": [{"formula": "PtSe2", "space_group": "P-3m1", "share_of_atoms": 0.786, "formation_energy_eV_per_atom": -0.458, "structure_is_from": "the Materials Project"}, {"formula": "Cu3Se2", "space_group": "P-42_1m", "share_of_atoms": 0.119, "formation_energy_eV_per_atom": -0.191, "structure_is_from": "the Materials Project"}, {"formula": "PtCu3", "space_group": "Pm-3m", "share_of_atoms": 0.095, "formation_energy_eV_per_atom": -0.158, "structure_is_from": "the Materials Project"}], "energy_above_that_mixture_meV_per_atom": 15}, "structure": {"cell": {"a": 6.536, "b": 7.304, "c": 6.69, "beta": 114.75}, "sites": [["Cu", "2m", 0.1595, 0, 0.3608], ["Pt", "1b", 0, 0.5, 0], ["Pt", "1h", 0.5, 0.5, 0.5], ["Pt", "2j", 0.5, 0.2497, 0], ["Se", "2m", 0.2484, 0, 0.7555], ["Se", "2n", 0.2408, 0.5, 0.7782], ["Se", "4o", 0.2806, 0.2679, 0.2309]], "relaxed_in": "r²SCAN", "before_relaxation": {"source": "a calculated one, made by putting other elements into a structure from the Materials Project or the Crystallography Open Database and relaxing it with the learned potential PET-OMat", "space_group": "P2/m", "cell": {"a": 6.605, "b": 7.361, "c": 6.782, "beta": 115.09}, "sites": [["Cu", "2m", 0.1676, 0, 0.3713], ["Pt", "1b", 0, 0.5, 0], ["Pt", "1h", 0.5, 0.5, 0.5], ["Pt", "2j", 0.5, 0.2508, 0], ["Se", "2m", 0.2458, 0, 0.7587], ["Se", "2n", 0.239, 0.5, 0.7831], ["Se", "4o", 0.283, 0.2689, 0.2311]]}}, "notes_on_the_results": {"notes": ["DFT reaches this structure both by itself and after a learned potential has taken the relaxation's first steps. No distortion of lower symmetry was looked for, except any that an order of spins or orbitals brings, so the crystal may be unstable against one.", "The states at the Fermi level are averaged over about 0.1 eV. Its bands overlap so little that this average may be what gives it most of them, so they and the Sommerfeld coefficient are only rough.", "Through its 4 Se, Cu shares an edge with 1 Cu, and corners with 10 Pt. Through their 6 Se, Pt1 and Pt2 each share edges with 6 Pt, and corners with 4 Cu and 2 Pt (Pt–Se–Pt 177°). Through its 6 Se, Pt3 shares edges with 6 Pt, and corners with 6 Cu.", "The relaxed crystal is itself among the listed phases, one built by analogy with a form of CuPt₂S₄.", "No lower state came from starting with parallel spins.", "It has no gap, as the valence and conduction bands overlap, by at least 0.05 eV.", "With spin–orbit coupling it has no gap, as the valence and conduction bands touch. Without it there is none, as they overlap by at least 0.05 eV."]}, "run_times": {"relaxation_and_ground_state": ["The learned potential PET-MAD, first guess at the structure, which DFT may not use (14 atoms): 10 s on 4 vCPUs (AMD EPYC).", "Our DFT code, r²SCAN single point, 3 runs (14 atoms): from 27 s (32 k-points, spin-polarised) to 41 s (45 k-points, spin-polarised) on 4 vCPUs (Intel Xeon), summing to 1.7 min.", "Our DFT code, r²SCAN single point, 4 runs (14 atoms): from 8 s (120 k-points, spin-polarised, light settings) to 45 s (160 k-points) on 16 vCPUs, summing to 1.7 min.", "Our DFT code, r²SCAN relaxation, 2 runs (14 atoms, 6 steps): 9 s (48 k-points) and 11 s (60 k-points) on 16 vCPUs (AMD EPYC).", "Our DFT code, r²SCAN single point with band energies, 3 runs (14 atoms, 180 k-points): from 9 s (bands at 29 k-points) to 18 s (bands at 11 k-points) on 16 vCPUs (AMD EPYC), summing to 44 s.", "Our DFT code, r²SCAN single point with density of states (14 atoms, 72 k-points, 576-point k-mesh for the density of states): 22 s on 16 vCPUs (AMD EPYC).", "Our DFT code, r²SCAN+SOC single point with density of states (14 atoms, 72 k-points, 576-point k-mesh for the density of states): 13 min on 16 vCPUs (Intel Xeon).", "Our DFT code, r²SCAN+SOC single point with band energies (14 atoms, 72 k-points, bands at 12 k-points): 15 s on 16 vCPUs (AMD EPYC).", "Together these used 4.4 vCPU-hours."]}}